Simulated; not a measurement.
{"formula": "HgRh2Se4", "space_group": "Fd-3m", "property": "point defect", "of": {"defect": "La on Hg's site"}, "method": {"name": "DD-RSH-CAM supercell at one k-point, with the atoms held where r²SCAN left them after a search in PBEsol, and corrected for its size", "program": "VASP 6.6.1, with our DFT code for the band gap and the permittivities, and pydefect 0.10.1 for the correction", "known_error": "Seventeen donors' levels were 0.19 eV from measured ones on average, but the six deeper than 0.1 eV were 0.4 off and the worst 1.7."}, "notes": ["Only the nearest neighbours are listed, so longer bonds may be left out.", "A shallow level's depth isn't the hybrid's own, since the model takes its mass and permittivity from the study in r²SCAN."], "caution": "Some of these results are doubtful; see the notes after them.", "values": {"host_band_gap_eV": 0.93, "stable_charges": [1, 0], "further_charges_may_be_stable": true, "transition_levels": [{"charges": "+1/0", "above_valence_band_eV": 0.92, "below_conduction_band_eV": 0.01, "kind": "shallow donor"}]}, "structure": {"origin_choice": 2, "cell": {"a": 10.717}, "sites": [["Hg", "8a", 0.125, 0.125, 0.125], ["Rh", "16d", 0.5, 0.5, 0.5], ["Se", "32e", 0.268, 0.268, 0.268]], "relaxed_in": "r²SCAN", "starting_structure": "a calculated one, made by putting other elements into a structure from the Materials Project or the Crystallography Open Database and relaxing it with the learned potential PET-OMat"}, "ground_state": {"method": "r²SCAN", "program": "our DFT code", "energy_above_hull_meV_per_atom": 2, "magnetic_order": "none"}, "notes_on_the_results": {"notes": ["Those differ slightly, which adds to the error of any difference between the runs, and can by itself fail a check.", "Charges from +1 to −1 were calculated, in a supercell of 56 atoms whose images lie 10.7 Å apart. There, at one mean-value k-point, away from Γ, VASP relaxed ten defect structures with PBEsol, and then, with r²SCAN, the best at each charge that the defect held. A relaxation stops, often at its first step in the second functional, once it is predicted to gain under 4 meV more in the first or 8 meV in the second, and that gain is counted. One that runs out of steps may have up to 50 meV left. The size correction (after Kumagai and Oba) uses a static permittivity of 19.0, from our DFT code's perturbation theory with r²SCAN. That functional gives this crystal a direct gap of only 0.50 eV, so the permittivity is a rough one, from a coarse k-mesh that avoids the points of high symmetry.", "VASP then ran DD-RSH-CAM on two of the defect's structures and on the perfect cell, with the atoms held. Those are the states that were stable in r²SCAN or might become so, with any other spin that lay lowest in PBEsol but that neither of the two could hold, and the hybrid hasn't tested any other charge. The valence-band top is the perfect cell's highest level, moved by r²SCAN's step from its k-point to the true top, and the gap of 0.9 eV is DD-RSH-CAM's by our DFT code. These values leave out spin–orbit coupling, which narrows the ground state's gap by 0.09 eV. DD-RSH-CAM's share of exact exchange falls from 100% at short range to 6% at long range, which is the inverse of the crystal's electronic permittivity, and is half way between at 0.4 Å. Where a band edge is made of d levels whose shell isn't full, DD-RSH-CAM's gap can be far too wide: by 1 to 3 eV in the monoxides from MnO to NiO (Liu et al., 2020, J. Phys.: Condens. Matter 32, 015502). In our tests it is 0.7 eV too wide in TiO₂, whose shell is empty, and in LiCoO₂, whose cobalt has no moment, it is 6.5 eV where HSE06 gives 4.2.", "As the Fermi level rises through the gap, the defect's charge goes from +1 to 0. (+1/0) is shallow: no deeper state of its electron was found, and a hydrogen-like model with a calculated band mass of 0.3 free-electron masses binds it by roughly 0.011 eV. No negative state was found to be stable in the gap.", "Counting from the valence-band top, the study from r²SCAN's energies, in HSE06's gap of 1.0 eV, has (+1/0) shallow, about 0.011 eV from the conduction-band bottom by a hydrogen-like model.", "At a charge of +1, it has 4 Se at 2.79 Å, where Hg had 4 Se at 2.65 Å.", "In DD-RSH-CAM some of the charge is in a band at a charge of 0, so that state is left out.", "Where La has a partly filled d or f shell, its levels are less sure, since its structures and spins come from semilocal functionals, and a hybrid too can misplace such a shell. This method can miss carriers that trap themselves on low-spin Co in its oxides, so it may miss one on Rh here, and a shallow level may in truth be deep. At a charge of −1 the extra electrons spread widely from each of the search's usual starting structures that settled in PBEsol, whose conduction band lies too low. So four distorted starting structures were relaxed again at a k-point where that band lies 0.13 eV higher. None gave a settled structure with those electrons localised in the gap. A DX centre isn't ruled out.", "These further numbers aren't settled. A state at a charge of 0 isn't counted, since some of the charge is in a band. If it is counted, then by DD-RSH-CAM's own states, at +1 and 0, (+1/0) lies 0.05 eV inside the conduction band. The energy of so spread an electron depends on the cell. At its one k-point, the perfect crystal's lowest empty level lies 0.33 eV above the conduction-band bottom, and the electron gains up to 0.10 eV by exchange with itself.", "The remaining notes are on the crystal's structure and ground state.", "In r²SCAN, a gap as narrow as this crystal's is often half the real one, or less."]}, "run_times": {"this_property": ["Our DFT code, r²SCAN DFPT permittivity and Born charges with their ground state (14 atoms, 5×5×5 k-mesh, 7×7×7 k-mesh for the density and further k-points of its own for the field's response): 64 s on 16 vCPUs (Intel Xeon).", "Our DFT code, RPA@r²SCAN dielectric matrix at one q-point with its ground state (14 atoms, 1 k-point, 1,284 empty bands, 150 eV screening cutoff): 27 s on 16 vCPUs (Intel Xeon).", "Our DFT code, DD-RSH-CAM single point, 2 runs (14 atoms, 4×4×4 k-mesh): 59 to 71 s each on 16 vCPUs.", "Our DFT code, DD-RSH-CAM's screened stand-in single point with band energies (14 atoms, 4×4×4 k-mesh, bands at 2 k-points): 65 s on 16 vCPUs (AMD EPYC).", "Our DFT code, r²SCAN single point (14 atoms, 3×3×3 k-mesh): 9 s on 4 vCPUs (Intel Xeon).", "Our DFT code, HSE06 single point with band energies (14 atoms, 4×4×4 k-mesh, bands at 2 k-points): 2.0 min on 16 vCPUs (Intel Xeon).", "Our DFT code, HSE06 single point (14 atoms, 4×4×4 k-mesh): 22 s on 16 vCPUs (AMD EPYC).", "Our DFT code, r²SCAN single point with band energies (14 atoms, 4×4×4 k-mesh, bands at 4 k-points): 17 s on 4 vCPUs (Intel Xeon).", "Our DFT code, r²SCAN DFPT permittivity and Born charges with their ground state (14 atoms, 3×3×3 k-mesh): 8.6 min on 4 vCPUs (Intel Xeon).", "Our DFT code, r²SCAN DFPT Γ-point phonons with their ground state (14 atoms, 3×3×3 k-mesh): 14 min on 16 vCPUs (Intel Xeon).", "pydefect, finite-size charge corrections, 10 runs: 2 to 3 s each on 4 vCPUs, summing to 25 s.", "Its runs, timed or not, include those on the perfect crystal, and the semilocal search for the defect's structures."]}}